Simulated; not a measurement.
{"material": "monolayer InSe on TiC(100)", "family": "contacts to monolayer semiconductors", "design": {"channel": "InSe", "contact": "TiC", "face": null}, "system": "monolayer InSe on TiC(100)", "channel": "InSe", "contact": "TiC", "contact_structure": "rock salt", "contact_face": "(100)", "method": "One unstrained sheet on a slab of the contact, relaxed in r²SCAN+rVV10 by our DFT code, with 0.1 eV of Gaussian smearing, from a structure that the learned potential PET-MAD had chosen and relaxed. The free sheet's HSE06 band edges, with spin–orbit shifts from r²SCAN in VASP, are placed by the electrostatic potential at the sheet's innermost atoms. The values are the cells' weighted mean.", "check_against_measurements": {"summary": "Against published spectra of 18 monolayers on clean conductors (such as those of Bruix et al.), hole barriers were 0.20 eV off (root mean square, and 0.64 at worst), and the change from one channel to another 0.13 eV off, while three monolayer transistors' electron barriers (Xing et al. and Liu et al.) were 0.16 to 0.63 eV under the calculated ones. The change from one contact to another is much less sure: in those spectra it was 0.23 eV off, no better than predicting no change (0.20), and in devices, mostly of thicker flakes that were calculated as one sheet, it was 0.34 eV off against 0.42, a gain that rests on one laboratory's series, with only 5 of 14 large calculated changes measured at half their size or more. One more measured contact gave no result, as its relaxation didn't settle. A later comparison, with one spectrum each of MoSSe, WSSe, PtTe₂, phosphorene, arsenene and PbI₂ (such as that of Sakano et al.), was worse: their hole barriers were 0.38 eV off (0.73 for phosphorene), and a change of channel 0.41 eV, against 0.73 for predicting none. Beyond those, only the dichalcogenides of Mo and W, PtSe₂, InSe and GaSe were compared. The other properties, the metallic compounds and most of the other contacts weren't.", "properties": {"electron barrier": {"bar": "missed, with an error of 0.23 eV in a change of contact in spectra, against 0.20 for predicting no change, though it met the bar in devices and, over all the spectra, for a change of channel", "least_change_taken_as_resolved": "0.45 eV"}, "hole barrier": {"bar": "missed, with an error of 0.23 eV in a change of contact in spectra, against 0.20 for predicting no change, though it met the bar in devices and, over all the spectra, for a change of channel", "least_change_taken_as_resolved": "0.45 eV"}}, "failed": {"a barrier's change between two contacts, against spectra": "an error in a change of 0.23 eV, against a bar of 0.40 and 0.20 for predicting no change, though it beat that against devices"}}, "limits": "This is an ideal, clean and static contact to an undoped sheet, unlike a metal that is evaporated straight onto one. The free sheet's edges are moved rigidly, which leaves out the contact's screening of the gap and the mixing of their states. Barriers read from transistors can be far lower. Only pure Fe, Co and Ni have spin, and no charge density wave is looked for. The sheet can shift one thin slab's work function by up to about 0.3 eV.", "definitions": "The electron barrier is the sheet's conduction edge less the Fermi level, and the hole barrier the Fermi level less its valence edge. The spacing is between the two facing planes of atoms. The work of separation parts the two without letting either relax.", "free_sheet": {"structure": "GaSe type", "lattice_A": [4.007, 4.007], "ionisation_energy_eV": 6.473, "electron_affinity_eV": 4.061}, "values": {"electron_barrier_eV": 0.51, "hole_barrier_eV": 1.902, "work_function_of_slab_underside_eV": 4.638, "vacuum_level_change_on_adding_sheet_eV": -0.033, "rigid_work_of_separation_J_per_m2": 0.361, "spacing_between_outer_planes_A": 3.212}, "cells": [{"contact_thickness": "5 planes", "contact_strains": [0.0159, -0.0224], "area_A2": 139.06, "weight": 0.5, "values": {"electron_barrier_eV": 0.534, "hole_barrier_eV": 1.878, "work_function_of_slab_underside_eV": 4.666, "vacuum_level_change_on_adding_sheet_eV": -0.039, "rigid_work_of_separation_J_per_m2": 0.361, "spacing_between_outer_planes_A": 3.211}, "largest_force_eV_per_A": 0.009, "structure_from_learned_potential": {"cell_A": [[0.0, 6.941, 0.0], [-20.036, 0.0, 0.0], [0.0, 0.0, 31.248]], "symbols": ["In", "In", "Se", "Se", "In", "In", "Se", "Se", "In", "In", "Se", "Se", "In", "In", "Se", "Se", "In", "In", "Se", "Se", "In", "In", "Se", "Se", "In", "In", "Se", "Se", "In", "In", "Se", "Se", "In", "In", "Se", "Se", "In", "In", "Se", "Se", "Ti", "Ti", "Ti", "Ti", "Ti", "Ti", "Ti", "Ti", "Ti", "Ti", "Ti", "Ti", "Ti", "Ti", "Ti", "C", "C", "C", "C", "C", "C", "C", "C", "C", "C", "C", "C", "C", "C", "C", "Ti", "Ti", "Ti", "Ti", "Ti", "Ti", "Ti", "Ti", "Ti", "Ti", "Ti", "Ti", "Ti", "Ti", "Ti", "C", "C", "C", "C", "C", "C", "C", "C", "C", "C", "C", "C", "C", "C", "C", "Ti", "Ti", "Ti", "Ti", "Ti", "Ti", "Ti", "Ti", "Ti", "Ti", "Ti", "Ti", "Ti", "Ti", "Ti", "C", "C", "C", "C", "C", "C", "C", "C", "C", "C", "C", "C", "C", "C", "C", "Ti", "Ti", "Ti", "Ti", "Ti", "Ti", "Ti", "Ti", "Ti", "Ti", "Ti", "Ti", "Ti", "Ti", "Ti", "C", "C", "C", "C", "C", "C", "C", "C", "C", "C", "C", "C", "C", "C", "C", "Ti", "Ti", "Ti", "Ti", "Ti", "Ti", "Ti", "Ti", "Ti", "Ti", "Ti", "Ti", "Ti", "Ti", "Ti", "C", "C", "C", "C", "C", "C", "C", "C", "C", "C", "C", "C", "C", "C", "C"], "positions_A": [[-34.741, 3.503, 22.932], [-34.752, 3.474, 20.132], [-34.695, 5.813, 24.228], [-34.756, 5.799, 18.845], [-36.721, 6.964, 22.969], [-36.742, 6.918, 20.184], [-36.724, 9.283, 24.248], [-36.759, 9.187, 18.836], [-30.669, 3.527, 22.916], [-30.637, 3.532, 20.123], [-30.673, 5.855, 24.178], [-30.627, 5.833, 18.829], [-32.708, 6.967, 22.907], [-32.694, 6.959, 20.103], [-32.694, 9.298, 24.167], [-32.687, 9.321, 18.889], [-26.675, 3.542, 22.847], [-26.643, 3.548, 20.031], [-26.678, 5.841, 24.152], [-26.65, 5.906, 18.763], [-28.675, 7.029, 22.886], [-28.639, 7.041, 20.084], [-28.651, 9.33, 24.187], [-28.644, 9.35, 18.752], [-22.676, 3.525, 22.902], [-22.681, 3.492, 20.106], [-22.69, 5.826, 24.205], [-22.697, 5.768, 18.749], [-24.661, 6.99, 22.884], [-24.65, 6.977, 20.086], [-24.696, 9.31, 24.154], [-24.632, 9.271, 18.774], [-18.693, 3.468, 22.933], [-18.722, 3.417, 20.136], [-18.719, 5.798, 24.193], [-18.707, 5.737, 18.882], [-20.706, 6.977, 22.89], [-20.729, 6.937, 20.08], [-20.707, 9.27, 24.21], [-20.73, 9.264, 18.781], [-2.671, 5.554, 15.673], [-1.324, 2.77, 15.652], [0.01, -0.001, 15.612], [-5.346, 4.162, 15.612], [-4.012, 1.397, 15.638], [-9.365, 5.55, 15.624], [-8.022, 2.77, 15.653], [-6.685, -0.015, 15.64], [-12.028, 4.158, 15.609], [-10.694, 1.384, 15.606], [-16.02, 5.551, 15.621], [-14.686, 2.775, 15.605], [-13.355, 0.0, 15.602], [-18.692, 4.175, 15.615], [-17.358, 1.396, 15.633], [-19.346, 2.09, 15.691], [-18.013, 6.268, 15.677], [-16.688, 3.498, 15.684], [-2.0, 0.706, 15.706], [-0.658, 4.865, 15.707], [-6.027, 2.079, 15.696], [-4.674, 6.254, 15.704], [-3.331, 3.48, 15.702], [-8.691, 0.676, 15.702], [-7.361, 4.841, 15.69], [-12.691, 2.078, 15.654], [-11.37, 6.256, 15.668], [-10.034, 3.473, 15.697], [-15.352, 0.706, 15.691], [-14.015, 4.849, 15.678], [-2.004, 0.694, 13.525], [-0.668, 4.858, 13.525], [-19.368, 2.082, 13.525], [-4.675, 6.246, 13.525], [-3.339, 3.47, 13.525], [-8.682, 0.694, 13.525], [-7.346, 4.858, 13.525], [-6.011, 2.082, 13.525], [-11.354, 6.246, 13.525], [-10.018, 3.47, 13.525], [-15.361, 0.694, 13.525], [-14.025, 4.858, 13.525], [-12.689, 2.082, 13.525], [-18.032, 6.246, 13.525], [-16.696, 3.47, 13.525], [-18.7, 4.164, 13.534], [-17.364, 1.388, 13.534], [-16.029, 5.552, 13.534], [-1.336, 2.776, 13.534], [0.0, 0.0, 13.534], [-5.343, 4.164, 13.534], [-4.007, 1.388, 13.534], [-2.671, 5.552, 13.534], [-8.014, 2.776, 13.534], [-6.679, 0.0, 13.534], [-12.021, 4.164, 13.534], [-10.686, 1.388, 13.534], [-9.35, 5.552, 13.534], [-14.693, 2.776, 13.534], [-13.357, 0.0, 13.534], [-1.336, 2.776, 11.357], [0.0, 0.0, 11.357], [-18.7, 4.164, 11.357], [-4.007, 1.388, 11.357], [-2.671, 5.552, 11.357], [-8.014, 2.776, 11.357], [-6.679, 0.0, 11.357], [-5.343, 4.164, 11.357], [-10.686, 1.388, 11.357], [-9.35, 5.552, 11.357], [-14.693, 2.776, 11.357], [-13.357, 0.0, 11.357], [-12.021, 4.164, 11.357], [-17.364, 1.388, 11.357], [-16.029, 5.552, 11.357], [-18.032, 6.246, 11.354], [-16.696, 3.47, 11.354], [-15.361, 0.694, 11.354], [-0.668, 4.858, 11.354], [-19.368, 2.082, 11.354], [-4.675, 6.246, 11.354], [-3.339, 3.47, 11.354], [-2.004, 0.694, 11.354], [-7.346, 4.858, 11.354], [-6.011, 2.082, 11.354], [-11.354, 6.246, 11.354], [-10.018, 3.47, 11.354], [-8.682, 0.694, 11.354], [-14.025, 4.858, 11.354], [-12.689, 2.082, 11.354], [-0.668, 4.858, 9.199], [-19.368, 2.082, 9.199], [-18.032, 6.246, 9.199], [-3.339, 3.47, 9.199], [-2.004, 0.694, 9.199], [-7.346, 4.858, 9.199], [-6.011, 2.082, 9.199], [-4.675, 6.246, 9.199], [-10.018, 3.47, 9.199], [-8.682, 0.694, 9.199], [-14.025, 4.858, 9.199], [-12.689, 2.082, 9.199], [-11.354, 6.246, 9.199], [-16.696, 3.47, 9.199], [-15.361, 0.694, 9.199], [-17.364, 1.388, 9.186], [-16.029, 5.552, 9.186], [-14.693, 2.776, 9.186], [-20.036, 0.0, 9.186], [-18.7, 4.164, 9.186], [-4.007, 1.388, 9.186], [-2.671, 5.552, 9.186], [-1.336, 2.776, 9.186], [-6.679, 0.0, 9.186], [-5.343, 4.164, 9.186], [-10.686, 1.388, 9.186], [-9.35, 5.552, 9.186], [-8.014, 2.776, 9.186], [-13.357, 0.0, 9.186], [-12.021, 4.164, 9.186], [0.0, 0.0, 7.101], [-18.7, 4.164, 7.101], [-17.364, 1.388, 7.101], [-2.671, 5.552, 7.101], [-1.336, 2.776, 7.101], [-6.679, 0.0, 7.101], [-5.343, 4.164, 7.101], [-4.007, 1.388, 7.101], [-9.35, 5.552, 7.101], [-8.014, 2.776, 7.101], [-13.357, 0.0, 7.101], [-12.021, 4.164, 7.101], [-10.686, 1.388, 7.101], [-16.029, 5.552, 7.101], [-14.693, 2.776, 7.101], [-16.696, 3.47, 7.0], [-15.361, 0.694, 7.0], [-14.025, 4.858, 7.0], [-19.368, 2.082, 7.0], [-18.032, 6.246, 7.0], [-3.339, 3.47, 7.0], [-2.004, 0.694, 7.0], [-0.668, 4.858, 7.0], [-6.011, 2.082, 7.0], [-4.675, 6.246, 7.0], [-10.018, 3.47, 7.0], [-8.682, 0.694, 7.0], [-7.346, 4.858, 7.0], [-12.689, 2.082, 7.0], [-11.354, 6.246, 7.0]]}, "structure_after_dft": {"cell_A": [[0.0, 6.941, 0.0], [-20.036, 0.0, 0.0], [0.0, 0.0, 31.248]], "symbols": ["In", "In", "Se", "Se", "In", "In", "Se", "Se", "In", "In", "Se", "Se", "In", "In", "Se", "Se", "In", "In", "Se", "Se", "In", "In", "Se", "Se", "In", "In", "Se", "Se", "In", "In", "Se", "Se", "In", "In", "Se", "Se", "In", "In", "Se", "Se", "Ti", "Ti", "Ti", "Ti", "Ti", "Ti", "Ti", "Ti", "Ti", "Ti", "Ti", "Ti", "Ti", "Ti", "Ti", "C", "C", "C", "C", "C", "C", "C", "C", "C", "C", "C", "C", "C", "C", "C", "Ti", "Ti", "Ti", "Ti", "Ti", "Ti", "Ti", "Ti", "Ti", "Ti", "Ti", "Ti", "Ti", "Ti", "Ti", "C", "C", "C", "C", "C", "C", "C", "C", "C", "C", "C", "C", "C", "C", "C", "Ti", "Ti", "Ti", "Ti", "Ti", "Ti", "Ti", "Ti", "Ti", "Ti", "Ti", "Ti", "Ti", "Ti", "Ti", "C", "C", "C", "C", "C", "C", "C", "C", "C", "C", "C", "C", "C", "C", "C", "Ti", "Ti", "Ti", "Ti", "Ti", "Ti", "Ti", "Ti", "Ti", "Ti", "Ti", "Ti", "Ti", "Ti", "Ti", "C", "C", "C", "C", "C", "C", "C", "C", "C", "C", "C", "C", "C", "C", "C", "Ti", "Ti", "Ti", "Ti", "Ti", "Ti", "Ti", "Ti", "Ti", "Ti", "Ti", "Ti", "Ti", "Ti", "Ti", "C", "C", "C", "C", "C", "C", "C", "C", "C", "C", "C", "C", "C", "C", "C"], "positions_A": [[-34.736, 3.498, 22.963], [-34.743, 3.496, 20.175], [-34.702, 5.809, 24.246], [-34.739, 5.811, 18.888], [-36.718, 6.96, 22.983], [-36.726, 6.953, 20.206], [-36.728, 9.279, 24.251], [-36.737, 9.233, 18.882], [-30.664, 3.507, 22.956], [-30.649, 3.522, 20.176], [-30.674, 5.832, 24.211], [-30.661, 5.825, 18.889], [-32.703, 6.954, 22.949], [-32.704, 6.959, 20.159], [-32.695, 9.287, 24.191], [-32.692, 9.31, 18.944], [-26.677, 3.517, 22.89], [-26.676, 3.522, 20.09], [-26.674, 5.821, 24.178], [-26.676, 5.87, 18.835], [-28.677, 7.006, 22.932], [-28.662, 7.016, 20.144], [-28.652, 9.307, 24.222], [-28.678, 9.317, 18.814], [-22.68, 3.516, 22.926], [-22.685, 3.504, 20.141], [-22.684, 5.814, 24.223], [-22.701, 5.785, 18.796], [-24.66, 6.97, 22.914], [-24.666, 6.973, 20.128], [-24.69, 9.29, 24.176], [-24.657, 9.278, 18.838], [-18.694, 3.468, 22.945], [-18.713, 3.458, 20.157], [-18.717, 5.798, 24.195], [-18.686, 5.783, 18.908], [-20.71, 6.969, 22.907], [-20.727, 6.955, 20.109], [-20.704, 9.265, 24.212], [-20.717, 9.283, 18.829], [-2.67, 5.557, 15.638], [-1.327, 2.773, 15.625], [0.008, 0.002, 15.596], [-5.346, 4.161, 15.596], [-4.011, 1.396, 15.615], [-9.36, 5.55, 15.607], [-8.022, 2.77, 15.624], [-6.682, -0.012, 15.616], [-12.025, 4.16, 15.593], [-10.693, 1.384, 15.591], [-16.022, 5.555, 15.604], [-14.69, 2.776, 15.592], [-13.358, -0.0, 15.592], [-18.694, 4.175, 15.598], [-17.358, 1.396, 15.61], [-19.352, 2.085, 15.695], [-18.02, 6.258, 15.685], [-16.69, 3.488, 15.691], [-1.999, 0.7, 15.707], [-0.658, 4.863, 15.707], [-6.022, 2.078, 15.698], [-4.679, 6.246, 15.706], [-3.337, 3.473, 15.705], [-8.691, 0.678, 15.702], [-7.356, 4.843, 15.694], [-12.692, 2.075, 15.676], [-11.367, 6.25, 15.682], [-10.032, 3.468, 15.699], [-15.355, 0.7, 15.697], [-14.019, 4.848, 15.688], [-2.004, 0.694, 13.492], [-0.668, 4.858, 13.492], [-19.368, 2.082, 13.492], [-4.675, 6.246, 13.492], [-3.339, 3.47, 13.492], [-8.682, 0.694, 13.492], [-7.346, 4.858, 13.492], [-6.011, 2.082, 13.492], [-11.354, 6.246, 13.492], [-10.018, 3.47, 13.492], [-15.361, 0.694, 13.492], [-14.025, 4.858, 13.492], [-12.689, 2.082, 13.492], [-18.032, 6.246, 13.492], [-16.696, 3.47, 13.492], [-18.7, 4.164, 13.521], [-17.364, 1.388, 13.521], [-16.029, 5.552, 13.521], [-1.336, 2.776, 13.521], [0.0, 0.0, 13.521], [-5.343, 4.164, 13.521], [-4.007, 1.388, 13.521], [-2.671, 5.552, 13.521], [-8.014, 2.776, 13.521], [-6.679, 0.0, 13.521], [-12.021, 4.164, 13.521], [-10.686, 1.388, 13.521], [-9.35, 5.552, 13.521], [-14.693, 2.776, 13.521], [-13.357, 0.0, 13.521], [-1.336, 2.776, 11.344], [0.0, 0.0, 11.344], [-18.7, 4.164, 11.344], [-4.007, 1.388, 11.344], [-2.671, 5.552, 11.344], [-8.014, 2.776, 11.344], [-6.679, 0.0, 11.344], [-5.343, 4.164, 11.344], [-10.686, 1.388, 11.344], [-9.35, 5.552, 11.344], [-14.693, 2.776, 11.344], [-13.357, 0.0, 11.344], [-12.021, 4.164, 11.344], [-17.364, 1.388, 11.344], [-16.029, 5.552, 11.344], [-18.032, 6.246, 11.343], [-16.696, 3.47, 11.343], [-15.361, 0.694, 11.343], [-0.668, 4.858, 11.343], [-19.368, 2.082, 11.343], [-4.675, 6.246, 11.343], [-3.339, 3.47, 11.343], [-2.004, 0.694, 11.343], [-7.346, 4.858, 11.343], [-6.011, 2.082, 11.343], [-11.354, 6.246, 11.343], [-10.018, 3.47, 11.343], [-8.682, 0.694, 11.343], [-14.025, 4.858, 11.343], [-12.689, 2.082, 11.343], [-0.668, 4.858, 9.197], [-19.368, 2.082, 9.197], [-18.032, 6.246, 9.197], [-3.339, 3.47, 9.197], [-2.004, 0.694, 9.197], [-7.346, 4.858, 9.197], [-6.011, 2.082, 9.197], [-4.675, 6.246, 9.197], [-10.018, 3.47, 9.197], [-8.682, 0.694, 9.197], [-14.025, 4.858, 9.197], [-12.689, 2.082, 9.197], [-11.354, 6.246, 9.197], [-16.696, 3.47, 9.197], [-15.361, 0.694, 9.197], [-17.364, 1.388, 9.167], [-16.029, 5.552, 9.167], [-14.693, 2.776, 9.167], [-20.036, 0.0, 9.167], [-18.7, 4.164, 9.167], [-4.007, 1.388, 9.167], [-2.671, 5.552, 9.167], [-1.336, 2.776, 9.167], [-6.679, 0.0, 9.167], [-5.343, 4.164, 9.167], [-10.686, 1.388, 9.167], [-9.35, 5.552, 9.167], [-8.014, 2.776, 9.167], [-13.357, 0.0, 9.167], [-12.021, 4.164, 9.167], [0.0, 0.0, 7.087], [-18.7, 4.164, 7.087], [-17.364, 1.388, 7.087], [-2.671, 5.552, 7.087], [-1.336, 2.776, 7.087], [-6.679, 0.0, 7.087], [-5.343, 4.164, 7.087], [-4.007, 1.388, 7.087], [-9.35, 5.552, 7.087], [-8.014, 2.776, 7.087], [-13.357, 0.0, 7.087], [-12.021, 4.164, 7.087], [-10.686, 1.388, 7.087], [-16.029, 5.552, 7.087], [-14.693, 2.776, 7.087], [-16.696, 3.47, 6.984], [-15.361, 0.694, 6.984], [-14.025, 4.858, 6.984], [-19.368, 2.082, 6.984], [-18.032, 6.246, 6.984], [-3.339, 3.47, 6.984], [-2.004, 0.694, 6.984], [-0.668, 4.858, 6.984], [-6.011, 2.082, 6.984], [-4.675, 6.246, 6.984], [-10.018, 3.47, 6.984], [-8.682, 0.694, 6.984], [-7.346, 4.858, 6.984], [-12.689, 2.082, 6.984], [-11.354, 6.246, 6.984]]}}, {"contact_thickness": "6 planes", "contact_strains": [0.0159, -0.0224], "area_A2": 139.06, "weight": 0.5, "values": {"electron_barrier_eV": 0.486, "hole_barrier_eV": 1.926, "work_function_of_slab_underside_eV": 4.61, "vacuum_level_change_on_adding_sheet_eV": -0.028, "rigid_work_of_separation_J_per_m2": 0.361, "spacing_between_outer_planes_A": 3.213}, "largest_force_eV_per_A": 0.011, "structure_from_learned_potential": {"cell_A": [[0.0, 6.941, 0.0], [-20.036, 0.0, 0.0], [0.0, 0.0, 33.421]], "symbols": ["In", "In", "Se", "Se", "In", "In", "Se", "Se", "In", "In", "Se", "Se", "In", "In", "Se", "Se", "In", "In", "Se", "Se", "In", "In", "Se", "Se", "In", "In", "Se", "Se", "In", "In", "Se", "Se", "In", "In", "Se", "Se", "In", "In", "Se", "Se", "Ti", "Ti", "Ti", "Ti", "Ti", "Ti", "Ti", "Ti", "Ti", "Ti", "Ti", "Ti", "Ti", "Ti", "Ti", "C", "C", "C", "C", "C", "C", "C", "C", "C", "C", "C", "C", "C", "C", "C", "Ti", "Ti", "Ti", "Ti", "Ti", "Ti", "Ti", "Ti", "Ti", "Ti", "Ti", "Ti", "Ti", "Ti", "Ti", "C", "C", "C", "C", "C", "C", "C", "C", "C", "C", "C", "C", "C", "C", "C", "Ti", "Ti", "Ti", "Ti", "Ti", "Ti", "Ti", "Ti", "Ti", "Ti", "Ti", "Ti", "Ti", "Ti", "Ti", "C", "C", "C", "C", "C", "C", "C", "C", "C", "C", "C", "C", "C", "C", "C", "Ti", "Ti", "Ti", "Ti", "Ti", "Ti", "Ti", "Ti", "Ti", "Ti", "Ti", "Ti", "Ti", "Ti", "Ti", "C", "C", "C", "C", "C", "C", "C", "C", "C", "C", "C", "C", "C", "C", "C", "Ti", "Ti", "Ti", "Ti", "Ti", "Ti", "Ti", "Ti", "Ti", "Ti", "Ti", "Ti", "Ti", "Ti", "Ti", "C", "C", "C", "C", "C", "C", "C", "C", "C", "C", "C", "C", "C", "C", "C", "Ti", "Ti", "Ti", "Ti", "Ti", "Ti", "Ti", "Ti", "Ti", "Ti", "Ti", "Ti", "Ti", "Ti", "Ti", "C", "C", "C", "C", "C", "C", "C", "C", "C", "C", "C", "C", "C", "C", "C"], "positions_A": [[-35.386, 6.957, 25.076], [-35.349, 6.976, 22.275], [-35.358, 9.258, 26.377], [-35.351, 9.286, 20.944], [-37.378, 10.392, 25.105], [-37.347, 10.401, 22.314], [-37.383, 12.721, 26.366], [-37.337, 12.702, 21.019], [-31.367, 6.926, 25.069], [-31.351, 6.919, 22.273], [-31.398, 9.245, 26.34], [-31.337, 9.21, 20.957], [-33.382, 10.411, 25.037], [-33.347, 10.423, 22.223], [-33.383, 12.714, 26.336], [-33.353, 12.782, 20.964], [-27.415, 6.911, 25.057], [-27.432, 6.875, 22.248], [-27.415, 9.203, 26.377], [-27.436, 9.205, 20.954], [-29.385, 10.404, 25.078], [-29.385, 10.374, 22.282], [-29.392, 12.702, 26.382], [-29.404, 12.653, 20.926], [-23.397, 6.892, 25.139], [-23.417, 6.847, 22.354], [-23.402, 9.208, 26.421], [-23.435, 9.115, 21.001], [-25.401, 10.34, 25.101], [-25.426, 10.29, 22.305], [-25.431, 12.669, 26.361], [-25.413, 12.608, 21.048], [-19.383, 6.887, 25.09], [-19.372, 6.881, 22.288], [-19.375, 9.221, 26.345], [-19.359, 9.242, 21.078], [-21.42, 10.365, 25.104], [-21.431, 10.338, 22.303], [-21.377, 12.675, 26.401], [-21.432, 12.666, 21.02], [-2.662, 5.552, 17.8], [-1.328, 2.776, 17.782], [0.003, 0.001, 17.78], [-5.335, 4.176, 17.794], [-4.0, 1.397, 17.814], [-9.35, 5.554, 17.851], [-8.004, 2.77, 17.828], [-6.669, 0.0, 17.789], [-12.025, 4.162, 17.79], [-10.692, 1.396, 17.816], [-16.043, 5.55, 17.8], [-14.701, 2.769, 17.825], [-13.364, -0.015, 17.813], [-18.705, 4.159, 17.786], [-17.372, 1.384, 17.784], [-19.368, 2.081, 17.833], [-18.048, 6.258, 17.847], [-16.712, 3.473, 17.873], [-1.993, 0.706, 17.87], [-0.656, 4.851, 17.855], [-5.99, 2.091, 17.87], [-4.656, 6.27, 17.857], [-3.33, 3.5, 17.865], [-8.681, 0.704, 17.884], [-7.339, 4.864, 17.885], [-12.707, 2.08, 17.872], [-11.356, 6.254, 17.882], [-10.011, 3.478, 17.881], [-15.37, 0.675, 17.877], [-14.04, 4.841, 17.866], [-2.004, 0.694, 15.701], [-0.668, 4.858, 15.701], [-19.368, 2.082, 15.701], [-4.675, 6.246, 15.701], [-3.339, 3.47, 15.701], [-8.682, 0.694, 15.701], [-7.346, 4.858, 15.701], [-6.011, 2.082, 15.701], [-11.354, 6.246, 15.701], [-10.018, 3.47, 15.701], [-15.361, 0.694, 15.701], [-14.025, 4.858, 15.701], [-12.689, 2.082, 15.701], [-18.032, 6.246, 15.701], [-16.696, 3.47, 15.701], [-18.7, 4.164, 15.714], [-17.364, 1.388, 15.714], [-16.029, 5.552, 15.714], [-1.336, 2.776, 15.714], [0.0, 0.0, 15.714], [-5.343, 4.164, 15.714], [-4.007, 1.388, 15.714], [-2.671, 5.552, 15.714], [-8.014, 2.776, 15.714], [-6.679, 0.0, 15.714], [-12.021, 4.164, 15.714], [-10.686, 1.388, 15.714], [-9.35, 5.552, 15.714], [-14.693, 2.776, 15.714], [-13.357, 0.0, 15.714], [-1.336, 2.776, 13.535], [0.0, 0.0, 13.535], [-18.7, 4.164, 13.535], [-4.007, 1.388, 13.535], [-2.671, 5.552, 13.535], [-8.014, 2.776, 13.535], [-6.679, 0.0, 13.535], [-5.343, 4.164, 13.535], [-10.686, 1.388, 13.535], [-9.35, 5.552, 13.535], [-14.693, 2.776, 13.535], [-13.357, 0.0, 13.535], [-12.021, 4.164, 13.535], [-17.364, 1.388, 13.535], [-16.029, 5.552, 13.535], [-18.032, 6.246, 13.537], [-16.696, 3.47, 13.537], [-15.361, 0.694, 13.537], [-0.668, 4.858, 13.537], [-19.368, 2.082, 13.537], [-4.675, 6.246, 13.537], [-3.339, 3.47, 13.537], [-2.004, 0.694, 13.537], [-7.346, 4.858, 13.537], [-6.011, 2.082, 13.537], [-11.354, 6.246, 13.537], [-10.018, 3.47, 13.537], [-8.682, 0.694, 13.537], [-14.025, 4.858, 13.537], [-12.689, 2.082, 13.537], [-0.668, 4.858, 11.36], [-19.368, 2.082, 11.36], [-18.032, 6.246, 11.36], [-3.339, 3.47, 11.36], [-2.004, 0.694, 11.36], [-7.346, 4.858, 11.36], [-6.011, 2.082, 11.36], [-4.675, 6.246, 11.36], [-10.018, 3.47, 11.36], [-8.682, 0.694, 11.36], [-14.025, 4.858, 11.36], [-12.689, 2.082, 11.36], [-11.354, 6.246, 11.36], [-16.696, 3.47, 11.36], [-15.361, 0.694, 11.36], [-17.364, 1.388, 11.354], [-16.029, 5.552, 11.354], [-14.693, 2.776, 11.354], [-20.036, 0.0, 11.354], [-18.7, 4.164, 11.354], [-4.007, 1.388, 11.354], [-2.671, 5.552, 11.354], [-1.336, 2.776, 11.354], [-6.679, 0.0, 11.354], [-5.343, 4.164, 11.354], [-10.686, 1.388, 11.354], [-9.35, 5.552, 11.354], [-8.014, 2.776, 11.354], [-13.357, 0.0, 11.354], [-12.021, 4.164, 11.354], [0.0, 0.0, 9.201], [-18.7, 4.164, 9.201], [-17.364, 1.388, 9.201], [-2.671, 5.552, 9.201], [-1.336, 2.776, 9.201], [-6.679, 0.0, 9.201], [-5.343, 4.164, 9.201], [-4.007, 1.388, 9.201], [-9.35, 5.552, 9.201], [-8.014, 2.776, 9.201], [-13.357, 0.0, 9.201], [-12.021, 4.164, 9.201], [-10.686, 1.388, 9.201], [-16.029, 5.552, 9.201], [-14.693, 2.776, 9.201], [-16.696, 3.47, 9.185], [-15.361, 0.694, 9.185], [-14.025, 4.858, 9.185], [-19.368, 2.082, 9.185], [-18.032, 6.246, 9.185], [-3.339, 3.47, 9.185], [-2.004, 0.694, 9.185], [-0.668, 4.858, 9.185], [-6.011, 2.082, 9.185], [-4.675, 6.246, 9.185], [-10.018, 3.47, 9.185], [-8.682, 0.694, 9.185], [-7.346, 4.858, 9.185], [-12.689, 2.082, 9.185], [-11.354, 6.246, 9.185], [-19.368, 2.082, 7.101], [-18.032, 6.246, 7.101], [-16.696, 3.47, 7.101], [-2.004, 0.694, 7.101], [-0.668, 4.858, 7.101], [-6.011, 2.082, 7.101], [-4.675, 6.246, 7.101], [-3.339, 3.47, 7.101], [-8.682, 0.694, 7.101], [-7.346, 4.858, 7.101], [-12.689, 2.082, 7.101], [-11.354, 6.246, 7.101], [-10.018, 3.47, 7.101], [-15.361, 0.694, 7.101], [-14.025, 4.858, 7.101], [-16.029, 5.552, 7.0], [-14.693, 2.776, 7.0], [-13.357, 0.0, 7.0], [-18.7, 4.164, 7.0], [-17.364, 1.388, 7.0], [-2.671, 5.552, 7.0], [-1.336, 2.776, 7.0], [0.0, 0.0, 7.0], [-5.343, 4.164, 7.0], [-4.007, 1.388, 7.0], [-9.35, 5.552, 7.0], [-8.014, 2.776, 7.0], [-6.679, 0.0, 7.0], [-12.021, 4.164, 7.0], [-10.686, 1.388, 7.0]]}, "structure_after_dft": {"cell_A": [[0.0, 6.941, 0.0], [-20.036, 0.0, 0.0], [0.0, 0.0, 33.421]], "symbols": ["In", "In", "Se", "Se", "In", "In", "Se", "Se", "In", "In", "Se", "Se", "In", "In", "Se", "Se", "In", "In", "Se", "Se", "In", "In", "Se", "Se", "In", "In", "Se", "Se", "In", "In", "Se", "Se", "In", "In", "Se", "Se", "In", "In", "Se", "Se", "Ti", "Ti", "Ti", "Ti", "Ti", "Ti", "Ti", "Ti", "Ti", "Ti", "Ti", "Ti", "Ti", "Ti", "Ti", "C", "C", "C", "C", "C", "C", "C", "C", "C", "C", "C", "C", "C", "C", "C", "Ti", "Ti", "Ti", "Ti", "Ti", "Ti", "Ti", "Ti", "Ti", "Ti", "Ti", "Ti", "Ti", "Ti", "Ti", "C", "C", "C", "C", "C", "C", "C", "C", "C", "C", "C", "C", "C", "C", "C", "Ti", "Ti", "Ti", "Ti", "Ti", "Ti", "Ti", "Ti", "Ti", "Ti", "Ti", "Ti", "Ti", "Ti", "Ti", "C", "C", "C", "C", "C", "C", "C", "C", "C", "C", "C", "C", "C", "C", "C", "Ti", "Ti", "Ti", "Ti", "Ti", "Ti", "Ti", "Ti", "Ti", "Ti", "Ti", "Ti", "Ti", "Ti", "Ti", "C", "C", "C", "C", "C", "C", "C", "C", "C", "C", "C", "C", "C", "C", "C", "Ti", "Ti", "Ti", "Ti", "Ti", "Ti", "Ti", "Ti", "Ti", "Ti", "Ti", "Ti", "Ti", "Ti", "Ti", "C", "C", "C", "C", "C", "C", "C", "C", "C", "C", "C", "C", "C", "C", "C", "Ti", "Ti", "Ti", "Ti", "Ti", "Ti", "Ti", "Ti", "Ti", "Ti", "Ti", "Ti", "Ti", "Ti", "Ti", "C", "C", "C", "C", "C", "C", "C", "C", "C", "C", "C", "C", "C", "C", "C"], "positions_A": [[-35.388, 6.937, 25.112], [-35.373, 6.948, 22.324], [-35.361, 9.239, 26.4], [-35.386, 9.25, 20.998], [-37.375, 10.379, 25.137], [-37.36, 10.394, 22.357], [-37.384, 12.705, 26.392], [-37.373, 12.695, 21.068], [-31.366, 6.905, 25.094], [-31.368, 6.908, 22.308], [-31.394, 9.224, 26.357], [-31.362, 9.21, 21.013], [-33.383, 10.388, 25.071], [-33.38, 10.394, 22.271], [-33.381, 12.695, 26.355], [-33.381, 12.743, 21.022], [-27.415, 6.901, 25.079], [-27.431, 6.887, 22.28], [-27.411, 9.198, 26.383], [-27.422, 9.218, 21.005], [-29.388, 10.39, 25.1], [-29.391, 10.38, 22.314], [-29.388, 12.688, 26.399], [-29.408, 12.663, 20.97], [-23.393, 6.893, 25.156], [-23.402, 6.884, 22.378], [-23.402, 9.21, 26.428], [-23.414, 9.162, 21.05], [-25.4, 10.342, 25.119], [-25.419, 10.33, 22.332], [-25.425, 12.67, 26.37], [-25.394, 12.652, 21.076], [-19.378, 6.883, 25.128], [-19.38, 6.887, 22.339], [-19.372, 9.218, 26.367], [-19.365, 9.236, 21.125], [-21.411, 10.368, 25.136], [-21.421, 10.363, 22.347], [-21.379, 12.678, 26.419], [-21.414, 12.681, 21.064], [-2.664, 5.555, 17.777], [-1.332, 2.777, 17.764], [-0.001, 0.0, 17.764], [-5.338, 4.175, 17.772], [-4.0, 1.397, 17.785], [-9.349, 5.556, 17.811], [-8.006, 2.773, 17.797], [-6.671, 0.002, 17.768], [-12.025, 4.161, 17.768], [-10.69, 1.395, 17.788], [-16.038, 5.55, 17.778], [-14.701, 2.769, 17.794], [-13.361, -0.011, 17.785], [-18.703, 4.161, 17.765], [-17.37, 1.385, 17.764], [-19.37, 2.077, 17.853], [-18.044, 6.251, 17.86], [-16.709, 3.467, 17.876], [-1.996, 0.7, 17.874], [-0.661, 4.85, 17.864], [-5.996, 2.086, 17.873], [-4.663, 6.259, 17.864], [-3.332, 3.488, 17.87], [-8.678, 0.698, 17.885], [-7.338, 4.863, 17.884], [-12.701, 2.078, 17.875], [-11.359, 6.246, 17.883], [-10.017, 3.472, 17.884], [-15.37, 0.677, 17.878], [-14.036, 4.842, 17.871], [-2.004, 0.694, 15.662], [-0.668, 4.858, 15.662], [-19.368, 2.082, 15.662], [-4.675, 6.246, 15.662], [-3.339, 3.47, 15.662], [-8.682, 0.694, 15.662], [-7.346, 4.858, 15.662], [-6.011, 2.082, 15.662], [-11.354, 6.246, 15.662], [-10.018, 3.47, 15.662], [-15.361, 0.694, 15.662], [-14.025, 4.858, 15.662], [-12.689, 2.082, 15.662], [-18.032, 6.246, 15.662], [-16.696, 3.47, 15.662], [-18.7, 4.164, 15.696], [-17.364, 1.388, 15.696], [-16.029, 5.552, 15.696], [-1.336, 2.776, 15.696], [0.0, 0.0, 15.696], [-5.343, 4.164, 15.696], [-4.007, 1.388, 15.696], [-2.671, 5.552, 15.696], [-8.014, 2.776, 15.696], [-6.679, 0.0, 15.696], [-12.021, 4.164, 15.696], [-10.686, 1.388, 15.696], [-9.35, 5.552, 15.696], [-14.693, 2.776, 15.696], [-13.357, 0.0, 15.696], [-1.336, 2.776, 13.515], [0.0, 0.0, 13.515], [-18.7, 4.164, 13.515], [-4.007, 1.388, 13.515], [-2.671, 5.552, 13.515], [-8.014, 2.776, 13.515], [-6.679, 0.0, 13.515], [-5.343, 4.164, 13.515], [-10.686, 1.388, 13.515], [-9.35, 5.552, 13.515], [-14.693, 2.776, 13.515], [-13.357, 0.0, 13.515], [-12.021, 4.164, 13.515], [-17.364, 1.388, 13.515], [-16.029, 5.552, 13.515], [-18.032, 6.246, 13.528], [-16.696, 3.47, 13.528], [-15.361, 0.694, 13.528], [-0.668, 4.858, 13.528], [-19.368, 2.082, 13.528], [-4.675, 6.246, 13.528], [-3.339, 3.47, 13.528], [-2.004, 0.694, 13.528], [-7.346, 4.858, 13.528], [-6.011, 2.082, 13.528], [-11.354, 6.246, 13.528], [-10.018, 3.47, 13.528], [-8.682, 0.694, 13.528], [-14.025, 4.858, 13.528], [-12.689, 2.082, 13.528], [-0.668, 4.858, 11.361], [-19.368, 2.082, 11.361], [-18.032, 6.246, 11.361], [-3.339, 3.47, 11.361], [-2.004, 0.694, 11.361], [-7.346, 4.858, 11.361], [-6.011, 2.082, 11.361], [-4.675, 6.246, 11.361], [-10.018, 3.47, 11.361], [-8.682, 0.694, 11.361], [-14.025, 4.858, 11.361], [-12.689, 2.082, 11.361], [-11.354, 6.246, 11.361], [-16.696, 3.47, 11.361], [-15.361, 0.694, 11.361], [-17.364, 1.388, 11.346], [-16.029, 5.552, 11.346], [-14.693, 2.776, 11.346], [-20.036, 0.0, 11.346], [-18.7, 4.164, 11.346], [-4.007, 1.388, 11.346], [-2.671, 5.552, 11.346], [-1.336, 2.776, 11.346], [-6.679, 0.0, 11.346], [-5.343, 4.164, 11.346], [-10.686, 1.388, 11.346], [-9.35, 5.552, 11.346], [-8.014, 2.776, 11.346], [-13.357, 0.0, 11.346], [-12.021, 4.164, 11.346], [0.0, 0.0, 9.214], [-18.7, 4.164, 9.214], [-17.364, 1.388, 9.214], [-2.671, 5.552, 9.214], [-1.336, 2.776, 9.214], [-6.679, 0.0, 9.214], [-5.343, 4.164, 9.214], [-4.007, 1.388, 9.214], [-9.35, 5.552, 9.214], [-8.014, 2.776, 9.214], [-13.357, 0.0, 9.214], [-12.021, 4.164, 9.214], [-10.686, 1.388, 9.214], [-16.029, 5.552, 9.214], [-14.693, 2.776, 9.214], [-16.696, 3.47, 9.179], [-15.361, 0.694, 9.179], [-14.025, 4.858, 9.179], [-19.368, 2.082, 9.179], [-18.032, 6.246, 9.179], [-3.339, 3.47, 9.179], [-2.004, 0.694, 9.179], [-0.668, 4.858, 9.179], [-6.011, 2.082, 9.179], [-4.675, 6.246, 9.179], [-10.018, 3.47, 9.179], [-8.682, 0.694, 9.179], [-7.346, 4.858, 9.179], [-12.689, 2.082, 9.179], [-11.354, 6.246, 9.179], [-19.368, 2.082, 7.101], [-18.032, 6.246, 7.101], [-16.696, 3.47, 7.101], [-2.004, 0.694, 7.101], [-0.668, 4.858, 7.101], [-6.011, 2.082, 7.101], [-4.675, 6.246, 7.101], [-3.339, 3.47, 7.101], [-8.682, 0.694, 7.101], [-7.346, 4.858, 7.101], [-12.689, 2.082, 7.101], [-11.354, 6.246, 7.101], [-10.018, 3.47, 7.101], [-15.361, 0.694, 7.101], [-14.025, 4.858, 7.101], [-16.029, 5.552, 6.993], [-14.693, 2.776, 6.993], [-13.357, 0.0, 6.993], [-18.7, 4.164, 6.993], [-17.364, 1.388, 6.993], [-2.671, 5.552, 6.993], [-1.336, 2.776, 6.993], [0.0, 0.0, 6.993], [-5.343, 4.164, 6.993], [-4.007, 1.388, 6.993], [-9.35, 5.552, 6.993], [-8.014, 2.776, 6.993], [-6.679, 0.0, 6.993], [-12.021, 4.164, 6.993], [-10.686, 1.388, 6.993]]}}], "run_times": ["starting structure from the learned potential PET-MAD, 2 runs (190 to 220 atoms): 79 to 89 s each on 16 vCPUs (AMD EPYC).", "r²SCAN+rVV10 relaxation in our DFT code, 2 runs (190 to 220 atoms): 821 to 841 s each on 60 vCPUs (AMD EPYC).", "r²SCAN+rVV10 single point in our DFT code, 2 runs (190 to 220 atoms): 264 to 419 s each on 60 vCPUs (AMD EPYC).", "r²SCAN+rVV10 single points on the whole and its two parts in our DFT code, 2 runs (190 to 220 atoms): 411 to 613 s each on 60 vCPUs (AMD EPYC)."]}